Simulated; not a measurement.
{"formula": "CsTiP2O7", "space_group": "P2_1/c", "property": "band gap and magnetic moments under pressure", "method": {"name": "r²SCAN+U (U = 1.4 eV on Ti), from cells of slightly less and more volume with the shape and atoms relaxed, at 0 K", "program": "dft", "known_error": "In our tests of r²SCAN on nine mostly stiff crystals without moments, the gap's dE/d ln V was on average 1.0 eV from the measured one and its dE/dP 7 meV per GPa, though a soft crystal's error per GPa can be many times that, and those tests say nothing of a magnet's slopes."}, "notes": ["The remaining notes are on the crystal's structure and ground state.", "r²SCAN+U can choose the wrong magnetic order, or give one to a crystal that really has none.", "A U can give moments to a compound with one d electron that really has none, as it does the metal SrVO₃, and VO₂, whose ions really pair."], "caution": "Some of these results are doubtful; see the notes after them.", "structure": {"cell": {"a": 7.774, "b": 10.297, "c": 8.375, "beta": 104.73}, "sites": [["Cs", "4e", 0.1976, 0.1982, 0.0455], ["Ti", "4e", 0.2393, 0.6016, 0.2586], ["P", "4e", 0.1316, 0.5955, 0.8311], ["P", "4e", 0.4267, 0.6293, 0.6822], ["O", "4e", 0.0057, 0.0016, 0.7654], ["O", "4e", 0.0912, 0.7337, 0.7685], ["O", "4e", 0.1573, 0.5852, 0.0157], ["O", "4e", 0.3194, 0.5539, 0.797], ["O", "4e", 0.3215, 0.6036, 0.5054], ["O", "4e", 0.3896, 0.0699, 0.7747], ["O", "4e", 0.4357, 0.7276, 0.2277]], "relaxed_in": "r²SCAN+U (U = 1.4 eV on Ti)", "starting_structure": "a measured one from the Crystallography Open Database"}, "values": {"gap_slope_with_pressure_meV_per_GPa": -7.5, "gap_slope_with_log_volume_eV": 0.44, "least_direct_gap_slope_with_log_volume_eV": 0.61, "log_moment_slope_with_log_volume": 0.05, "hydrostatic_bulk_modulus_GPa": 57.7}, "ground_state": {"method": "r²SCAN+U", "program": "dft", "energy_above_hull_meV_per_atom": 0, "band_gap_eV": 1.91, "magnetic_order": "ferromagnetic", "kind_of_order_is_decided_in_this_method": false}, "notes_on_the_results": {"notes": ["With 2% less and more volume (steps of 0.02 in ln V), and the shape and atoms relaxed, in the same magnetic order, the pressure changes by +1.20 and −1.11 GPa, which is a bulk modulus of 57.7 GPa. Each 1% of volume changes a by 0.39%, b by 0.38% and c by 0.26%, and the angles too.", "The r²SCAN+U gap changes by −11 meV when squeezed and by +6 meV when stretched, so dE/d ln V is 0.44 eV and dE/dP is −7.5 meV per GPa. The two sides differ, so that slope is rough.", "The least direct gap changes by −11 meV when squeezed and by +13 meV when stretched, so its dE/d ln V is 0.61 eV and its dE/dP is −10.6 meV per GPa.", "The integral of the spin density's size, which is 0.10 μB per atom, changes by −0.10% when squeezed and by +0.10% when stretched, so d ln m/d ln V is 0.05. The net moment doesn't change.", "A slope of under 1 eV in the volume is within the method's error, so even its sign is unsure.", "The remaining notes are on the crystal's structure and ground state.", "The magnetic order is undecided, since the lowest states are too close to rank with confidence.", "The gap depends on the order: in r²SCAN+U and on the same k-points, another state, with opposed spins and no net moment, has a gap that is 0.09 eV wider."]}, "run_times": {"this_property": ["r²SCAN+U relaxation in a fixed cell, 9 runs (44 atoms, 60 k-points, spin-polarised): from 2.4 min (5 steps) to 6.3 min (7 steps) on 16 vCPUs (Intel Xeon), summing to 37 min.", "r²SCAN+U single point with band energies, 3 runs (44 atoms, 60 k-points, spin-polarised): from 93 s (bands at 40 k-points) to 2.4 min (bands at 58 k-points) on 16 vCPUs (Intel Xeon), summing to 6.1 min.", "Together these used 11 vCPU-hours."]}}